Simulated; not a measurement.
{"formula": "ScAl3C3", "space_group": "P6_3/mmc", "property": "phonon spectrum", "method": {"name": "harmonic phonons by finite displacements in r²SCAN", "program": "Our DFT code for the forces and phonopy 4.13 for the interpolation, with our own scripts for the force constants and sums", "known_error": "In our tests of r²SCAN, 11 of 136 crystals with a measured structure had an imaginary mode, and in 7 crystals whose lowest mode was at 20i to 73i cm⁻¹, VASP's lay within 9 cm⁻¹ of it."}, "notes": ["The force constants are from frozen waves at 4 distinct wavevectors, on a superlattice that is at least 6 Å across.", "The LO–TO splitting is from Born charges and ε∞ found by perturbation theory in our DFT code with r²SCAN.", "The optical frequencies at Γ are without the shift of the longitudinal modes.", "The zone's boundary is listed only where a wave doubles the cell.", "The dispersion's lines are in the reciprocal axes of the conventional cell, and run from Γ up to the wave that doubles the primitive cell. A point with * is interpolated, which is least sure for the lowest branches, and can make a real mode imaginary. At ζ = 0 the longitudinal modes have their shift for that direction. On a superlattice under 10 Å across, a low mode with * can be off by half or more, as one was in our test of HfVGe.", "A negative frequency is an imaginary one.", "The remaining notes are on the crystal's structure and ground state.", "In an intermetallic compound, boride, carbide or silicide of a transition metal, the gap in r²SCAN can be too wide as well as too narrow."], "caution": "Some of these results are doubtful; see the notes after them.", "structure": {"cell": {"a": 3.346, "c": 16.722}, "sites": [["Sc", "2a", 0, 0, 0], ["Al", "2c", "1/3", "2/3", 0.25], ["Al", "4f", "1/3", "2/3", 0.6295], ["C", "2d", "1/3", "2/3", 0.75], ["C", "4f", "1/3", "2/3", 0.0869]], "relaxed_in": "r²SCAN", "starting_structure": "a calculated one from the Materials Project"}, "values": {"has_imaginary_modes": true, "most_imaginary_frequency_cm-1": -88, "most_imaginary_at": "M", "highest_frequency_cm-1": 856, "optical_frequencies_at_gamma_cm-1": [68, 119, 119, 135, 135, 184, 186, 192, 192, 236, 236, 244, 244, 274, 274, 276, 276, 332, 372, 382, 472, 506, 558, 558, 558, 558, 589, 589, 589, 589, 619, 635, 641, 764, 792, 792, 793, 793, 830], "highest_longitudinal_frequency_at_gamma_cm-1": 856, "frequencies_at_zone_boundary_cm-1": {"M": [-88, -39, 171, 186, 193, 202, 226, 246, 265, 273, 312, 321, 348, 350, 353, 356, 372, 376, 403, 415, 444, 446, 470, 478, 482, 498, 560, 563, 564, 568, 576, 577, 645, 674, 678, 700, 717, 717, 789, 790, 795, 795], "L": [-67, -67, 177, 177, 199, 199, 237, 237, 268, 268, 317, 317, 349, 349, 355, 355, 374, 374, 408, 408, 444, 444, 477, 477, 488, 488, 563, 563, 565, 565, 576, 576, 656, 656, 693, 693, 717, 717, 790, 790, 795, 795], "A": [67, 67, 67, 67, 98, 98, 172, 172, 172, 172, 241, 241, 241, 241, 241, 241, 275, 275, 275, 275, 351, 351, 457, 457, 558, 558, 558, 558, 589, 589, 589, 589, 617, 617, 638, 638, 792, 792, 792, 792, 830, 830]}, "dispersion_cm-1": {"(ζ, 0, 0)": {"ζ = 0": [0, 0, 0, 68, 119, 119, 135, 135, 184, 186, 192, 211, 236, 236, 244, 244, 274, 276, 276, 287, 332, 372, 382, 472, 506, 558, 558, 558, 589, 589, 589, 589, 619, 635, 641, 679, 764, 792, 793, 793, 830, 856], "ζ = 1/4*": [-70, 32, 145, 167, 179, 179, 185, 213, 241, 248, 268, 289, 292, 293, 313, 322, 331, 333, 352, 359, 372, 401, 425, 432, 475, 502, 541, 555, 563, 564, 579, 579, 626, 653, 654, 700, 739, 767, 791, 791, 830, 837], "ζ = 1/2": [-88, -39, 171, 186, 193, 202, 226, 246, 265, 273, 312, 321, 348, 350, 353, 356, 372, 376, 403, 415, 444, 446, 470, 478, 482, 498, 560, 563, 564, 568, 576, 577, 645, 674, 678, 700, 717, 717, 789, 790, 795, 795]}, "(ζ, ζ, 0)": {"ζ = 0": [0, 0, 0, 68, 119, 119, 135, 135, 184, 186, 192, 211, 236, 236, 244, 244, 274, 276, 276, 287, 332, 372, 382, 472, 506, 558, 558, 558, 589, 589, 589, 589, 619, 635, 641, 679, 764, 792, 793, 793, 830, 856], "ζ = 1/3*": [-86, -86, 157, 164, 240, 240, 242, 242, 319, 336, 363, 363, 363, 363, 384, 390, 390, 408, 433, 444, 445, 445, 449, 449, 473, 473, 539, 539, 614, 619, 619, 621, 630, 631, 634, 634, 706, 706, 755, 755, 816, 816], "ζ = 11/24*": [-88, -51, 182, 184, 193, 195, 245, 256, 263, 272, 322, 330, 353, 353, 360, 364, 371, 378, 404, 416, 442, 445, 467, 478, 480, 494, 554, 565, 569, 571, 580, 581, 643, 671, 674, 694, 715, 715, 781, 781, 802, 802], "ζ = 1/2": [-88, -39, 171, 186, 193, 202, 226, 246, 265, 273, 312, 321, 348, 350, 353, 356, 372, 376, 403, 415, 444, 446, 470, 478, 482, 498, 560, 563, 564, 568, 576, 577, 645, 674, 678, 700, 717, 717, 789, 790, 795, 795]}, "(0, 0, ζ)": {"ζ = 0": [0, 0, 0, 119, 119, 135, 135, 184, 186, 192, 192, 236, 236, 244, 244, 256, 274, 274, 276, 276, 332, 382, 431, 472, 558, 558, 558, 558, 589, 589, 589, 589, 615, 619, 635, 641, 792, 792, 793, 793, 830, 830], "ζ = 1/4*": [34, 34, 50, 98, 98, 144, 153, 153, 187, 187, 219, 238, 238, 244, 244, 253, 274, 274, 276, 276, 337, 371, 441, 468, 558, 558, 558, 558, 589, 589, 589, 589, 615, 618, 636, 640, 793, 793, 793, 793, 830, 830], "ζ = 1/2": [67, 67, 67, 67, 98, 98, 172, 172, 172, 172, 241, 241, 241, 241, 241, 241, 275, 275, 275, 275, 351, 351, 457, 457, 558, 558, 558, 558, 589, 589, 589, 589, 617, 617, 638, 638, 792, 792, 792, 792, 830, 830]}}, "density_of_states": {"bin_width_cm-1": 50, "percent_of_modes": [0, 1, 1, 8, 6, 7, 9, 10, 7, 7, 4, 11, 5, 5, 4, 6, 5, 0], "percent_imaginary": 4.0}, "mean_frequency_cm-1": null, "zero_point_energy_meV_per_atom": null, "vibrational_entropy_J_per_K_mol_atoms": null, "isochoric_heat_capacity_J_per_K_mol_atoms": null}, "ground_state": {"method": "r²SCAN", "program": "our DFT code", "energy_above_hull_meV_per_atom": 0, "magnetic_order": "none"}, "notes_on_the_results": {"notes": ["There are imaginary modes at 2 of the 4 wavevectors that were calculated. The lowest calculated mode is 88i cm⁻¹ at M. It has 84% of its kinetic energy on Al and 12% on C, and moves the atoms mostly along c. Al moves furthest. So the crystal would distort at 0 K, unless zero-point motion prevents it. Heat can make such a structure stable, which harmonic phonons can't show.", "The sums over the modes don't count as values, since they need every mode to be real. With every imaginary mode, which is 4.0% of all, taken as a real one of the same size, the sums over the zone give a mean frequency of 444 cm⁻¹, a zero-point energy of 82.5 meV per atom, and at 298 K an entropy of 14.5 and a heat capacity of 17.0 J/(K·mol of atoms). The lowest gap in the spectrum runs from 700 to 706 cm⁻¹.", "The remaining notes are on the crystal's structure and ground state.", "The crystal's relaxation began in space group P6_3mc with 14 atoms in the primitive cell, and ended within 0.03 Å of the higher symmetry of space group P6_3/mmc."]}, "run_times": {"this_property": ["Our DFT code, r²SCAN single point (14 atoms, 576 k-points): 19 s on 4 vCPUs (AMD EPYC).", "Our DFT code, r²SCAN single point, 29 runs: from 16 s (14 atoms, 576 k-points) to 48 s (28 atoms, 288 k-points) on 16 vCPUs (AMD EPYC), summing to 15 min.", "Our DFT code, r²SCAN DFPT permittivity and Born charges with their ground state (14 atoms, 128 k-points, 363-point k-mesh for the density and further k-points of its own for the field's response): 30 s on 16 vCPUs (AMD EPYC).", "phonopy, phonon spectrum and thermal properties from given force constants (14 atoms): 3 s on 4 vCPUs (AMD EPYC).", "phonopy, phonon density of states from given force constants (14 atoms): 2 s on 4 vCPUs (AMD EPYC).", "phonopy, phonon dispersion from given force constants (14 atoms): 1 s on 4 vCPUs (AMD EPYC).", "Together these used 4.2 vCPU-hours."]}}